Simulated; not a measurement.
{"formula": "Cs3PuO4(OH)2·3H2O", "space_group": "C2/c", "property": "surface energy and band edges", "of": {"face": "(1 1 0)", "terminations": ["H, with O (out of O2H) at 0.51 Å and H at 0.82 Å beneath it as cut", "OH (out of O2H), with H at 0.25 Å, O at 0.47 Å and CsOH at 1.20 Å beneath it as cut"]}, "method": {"name": "r²SCAN on a slab", "program": "dft"}, "notes": ["The cut isn't flat, but goes round some atoms.", "The slab's two sides differ, so its energy and stress are their means, and any pair of numbers is in the order of the terminations.", "The slab is bare and stoichiometric. A learned potential (PET-OMat) chose its cut.", "The values leave out spin–orbit coupling.", "The remaining notes are on the crystal's structure and ground state.", "A partly filled 5f shell has several states in r²SCAN, and a calculation can end in one that is up to 0.1 eV per atom above the lowest, with another gap and another ranking of the magnetic orders.", "r²SCAN puts the filled 5f levels of plutonium too high and the empty ones too low, so the real gap may be much wider than r²SCAN's, as it was by 1.5 to 2 eV in our tests of three dioxides.", "With spin–orbit coupling a gap in r²SCAN is usually too narrow, so it needn't be nearer the real one than the gap without.", "r²SCAN can choose the wrong magnetic order, or give one to a crystal that really has none."], "caution": "Some of these results are doubtful; see the notes after them.", "values": {"mean_surface_energy_J_per_m2": null, "ionisation_energy_eV": null, "electron_affinity_eV": null}, "structure": {"cell": {"a": 12.56, "b": 11.458, "c": 8.013, "beta": 92}, "sites": [["Cs", "4e", 0, 0.0645, 0.25], ["Cs", "8f", 0.1987, 0.4093, 0.4528], ["Pu", "4c", 0.25, 0.25, 0], ["O", "4e", 0, 0.5204, 0.25], ["O", "8f", 0.0714, 0.1832, 0.5829], ["O", "8f", 0.0782, 0.3424, -0.0067], ["O", "8f", 0.1869, 0.1237, 0.8844], ["O", "8f", 0.2223, 0.1805, 0.2032], ["H", "8f", 0.0137, 0.2419, 0.5644], ["H", "8f", 0.0304, 0.4263, 0.8382], ["H", "8f", 0.0594, 0.3843, 0.0929], ["H", "8f", 0.0971, 0.1875, 0.6986]], "relaxed_in": "r²SCAN", "starting_structure": "a measured one from the Crystallography Open Database", "slab": {"atoms": 126, "thickness_A": 25.4, "surface_cell": {"a": 8.01, "b": 8.5, "gamma": 88.5}}}, "ground_state": {"method": "r²SCAN", "program": "dft", "energy_above_hull_meV_per_atom": 0, "magnetic_order": "ferromagnetic", "kind_of_order_is_decided_in_this_method": false}, "notes_on_the_results": {"notes": ["As cut, the slab has an electric field inside, from a polar cut or from charge that passes between its sides, and it wasn't relaxed. Another termination of this face needn't have one. Such a field tilts a slab's levels, and makes its energy depend on its thickness. So its figures are unreliable, and none is given as a value.", "The cut breaks 16.2 Cs–O (3.10 to 3.50 Å) bonds per nm², besides 4.4 Cs–O (3.60 Å) contacts and 5.9 H···O (1.67 to 2.15 Å) hydrogen bonds, for the two new faces together.", "The remaining notes are on the crystal's structure and ground state.", "The ground state's moments on plutonium are the spins alone, without the orbital moments that spin–orbit coupling brings. The real moments on plutonium, and their order, may be quite different, or they may vanish.", "The magnetic order is undecided, since the lowest states are too close to rank with confidence."], "on_the_method": {"known_error": "None applies, since it gives no value."}}, "run_times": {"this_property": ["The learned potential PET-OMat, first guess at the structure, which DFT may not use (42 atoms): 11 s on 4 vCPUs (AMD EPYC).", "The learned potential PET-OMat, screening and relaxations of candidate slabs, 6 runs: from 2.2 min (at most 96 atoms, 1 face) to 15 min (at most 200 atoms, 10 faces) on 16 vCPUs, summing to 38 min.", "r²SCAN relaxation in a fixed cell, 6 runs (4 k-points, spin-polarised, cell with vacuum): from 13 min (84 atoms, 12 steps) to 49 min (126 atoms, 9 steps) on 16 vCPUs, summing to 2.5 h.", "r²SCAN single point, 17 runs (spin-polarised): from 22 s (42 atoms, 3×3×3 k-mesh) to 21 min (126 atoms, 9 k-points, cell with vacuum) on 16 vCPUs, summing to 1.7 h.", "r²SCAN single point, 5 runs (126 atoms, spin-polarised, cell with vacuum): from 26 min (9 k-points) to 2.2 h (49 k-points) on 32 vCPUs (Intel Xeon), summing to 8.0 h.", "r²SCAN single point with band energies, 4 runs (spin-polarised): from 43 s (42 atoms, 18 k-points, bands at 1 k-point) to 20 min (126 atoms, 6 k-points, bands at 17 k-points, cell with vacuum) on 16 vCPUs, summing to 48 min.", "HSE06 single point with band energies, 2 runs (42 atoms, 18 k-points, bands at 2 k-points, spin-polarised): 5.4 to 11 min each on 32 vCPUs (Intel Xeon).", "PBEsol+U single point, 2 runs (42 atoms, 9 k-points, spin-polarised): 38 s each on 4 vCPUs (AMD EPYC).", "PBEsol+U search for the lowest filling of the orbitals (42 atoms, 9 k-points, spin-polarised, light settings): 28 s on 4 vCPUs (AMD EPYC).", "HSE06 single point, 3 runs (84 atoms, 4 k-points, spin-polarised, cell with vacuum): 2.2 to 2.6 h each on 32 vCPUs (Intel Xeon), summing to 7.0 h.", "r²SCAN single point, with its SCF unconverged (126 atoms, 9 k-points, spin-polarised, cell with vacuum): 63 min on 16 vCPUs (Intel Xeon).", "Together these used 597 vCPU-hours.", "These runs were for 6 cuts of its faces together."]}}